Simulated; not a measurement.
{"formula": "TlSbP2S6", "space_group": "P2_1", "property": "point defect", "of": {"defect": "N on S's site", "site": ["S", "2a", 0.1683, 0.4069, 0.5206]}, "method": {"name": "HSE06 supercell at one k-point, with the atoms held where r²SCAN+rVV10 left them after a search in PBEsol, and corrected for its size", "program": "VASP 6.6.1, with our DFT code for the band gap and the permittivities, and pydefect 0.10.1 for the correction"}, "notes": ["Only the nearest neighbours are listed, so longer bonds may be left out.", "In such a compound of Tl, HSE06's gap may be too wide as well as too narrow, and the levels' depths err with it.", "The remaining notes are on the crystal's structure and ground state.", "The gap in r²SCAN+rVV10 is typically 20 to 30% too narrow, by our tests."], "caution": "Some of these results are doubtful; see the notes after them.", "structure": {"cell": {"a": 6.592, "b": 7.667, "c": 9.597, "beta": 91.13}, "sites": [["Tl", "2a", 0.1898, 0, 0.006], ["Sb", "2a", 0.3159, 0.7119, 0.4834], ["P", "2a", 0.1939, 0.2917, 0.3259], ["P", "2a", 0.3002, 0.5106, 0.1916], ["S", "2a", 0.0707, 0.7062, 0.7529], ["S", "2a", 0.0897, 0.6964, 0.2291], ["S", "2a", 0.1683, 0.4069, 0.5206], ["S", "2a", 0.3309, 0.4247, 0.0003], ["S", "2a", 0.4123, 0.1014, 0.3245], ["S", "2a", 0.441, 0.0863, 0.6991]], "relaxed_in": "r²SCAN+rVV10", "starting_structure": "a calculated one from the Materials Project"}, "values": {"host_band_gap_eV": 2.63, "stable_charges": null, "transition_levels": [{"charges": "+1/-1", "above_valence_band_eV": null, "below_conduction_band_eV": null}, {"charges": "-1/-3", "above_valence_band_eV": null, "below_conduction_band_eV": null}]}, "ground_state": {"method": "r²SCAN+rVV10", "program": "our DFT code", "energy_above_hull_meV_per_atom": 0, "magnetic_order": "none"}, "notes_on_the_results": {"notes": ["Charges from +1 to −3 were calculated, in a supercell of 60 atoms whose images lie 10.1 Å apart. There, at one mean-value k-point, away from Γ, VASP relaxed 18 defect structures with PBEsol, and then, with r²SCAN+rVV10, the best at each charge that the defect held. A relaxation stops, often at its first step in the second functional, once it is predicted to gain under 4 meV more in the first or 8 meV in the second, and that gain is counted. One that runs out of steps may have up to 50 meV left. The size correction (after Kumagai and Oba) uses a static permittivity of 13 to 24 by axis. Of three sites it is on the one that is lowest at a charge of −1, by 0.45 and 1.01 eV in PBEsol. Its other charges were started only there, and on another site its levels may differ. Of the six sites that S has, only three were calculated.", "VASP then ran HSE06 on five of the defect's structures and on the perfect cell, with the atoms held. Those are the states that were stable in r²SCAN or might become so, and the hybrid hasn't tested any other charge. The valence-band top is the perfect cell's highest level, moved by r²SCAN's step from its k-point to the true top, and the gap of 2.6 eV is HSE06's by our DFT code. These values leave out spin–orbit coupling, which narrows the ground state's gap by 0.06 eV.", "The study in r²SCAN has these doubts. At a charge of −3, but for the move of the conduction-band bottom to HSE06's, electrons are bound hardly more deeply than in the perfect crystal, if at all, and may lie on the host. So that charge isn't counted. Whether a charge more negative than −1 is stable isn't known, since that turns on an energy that this method can't give. The hybrid ran only on its structures, so a level beside a charge of −3 isn't settled here either.", "As the Fermi level rises through the gap, the defect's charge seems to go from +1 to −1, then −3. (+1/−1) isn't settled: at a charge of 0, its hole might trap itself in so polar a crystal, and no distortion that would trap it was calculated. Whatever that state's energy, the charges +1 and −1 cross 0.50 eV above the valence-band top and 2.13 eV below the conduction-band bottom, so the acceptor level is at least that deep. The charge of +1 may not be stable at all, since the state at a charge of 0 may lie lower. (−1/−3) isn't settled, and came out 2.39 eV above the valence-band top and 0.24 eV below the conduction-band bottom. It takes more than one electron at once (negative U), and there the charge −2 lies 0.13 eV higher.", "Counting from the valence-band top, the study from r²SCAN+rVV10's energies, in the same gap, has (+1/−1) unsettled at 0.55 eV; (−1/−3) at 2.28 eV. Not all of that study's levels are settled.", "At a charge of −1, it has 1 P at 1.64 Å, where S had 1 P at 2.08 Å, and lies 0.9 Å off the site. At a charge of −3, it has 1 P at 1.64 Å, where S had 1 P at 2.08 Å, and lies 0.8 Å off the site, and one Sb atom has moved 1.0 Å towards the defect's site. At a charge of +1, it has 1 P at 1.54 Å, where S had 1 P at 2.08 Å, and lies 0.6 Å off the site.", "That near the conduction-band bottom, and at so high a charge, (−1/−3) may not lie in the gap at all, given the error of the correction for the cell's size."], "on_the_method": {"known_error": "Only two deep acceptors' levels were checked, which were 0.06 and 0.13 eV deeper than measured."}}, "run_times": {"this_property": ["Our DFT code, r²SCAN single point (20 atoms, 24 k-points): 18 s on 4 vCPUs (AMD EPYC).", "Our DFT code, r²SCAN single point (20 atoms, 80 k-points): 13 s on 16 vCPUs (AMD EPYC).", "Our DFT code, r²SCAN single point with band energies, 3 runs (20 atoms, 24 k-points): from 12 s (bands at 20 k-points) to 23 s (bands at 74 k-points) on 16 vCPUs (AMD EPYC), summing to 51 s.", "Our DFT code, HSE06 single point with band energies (20 atoms, 24 k-points, bands at 3 k-points): 1.8 min on 32 vCPUs (Intel Xeon).", "Our DFT code, r²SCAN single point with band energies (20 atoms, 36 k-points, bands at 4 k-points): 36 s on 4 vCPUs (Intel Xeon).", "Our DFT code, r²SCAN DFPT Γ-point phonons, permittivity and Born charges with their ground state (20 atoms, 36 k-points, further k-points of its own for the field's response): 67 s on 16 vCPUs (AMD EPYC).", "pydefect, finite-size charge corrections, 53 runs: 1 to 4 s each on 4 vCPUs (AMD EPYC), summing to 1.9 min.", "Its runs, timed or not, include those on the perfect crystal, and the semilocal search for the defect's structures."]}}